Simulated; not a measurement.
{"formula": "GaAl3P4", "space_group": "P-43m", "property": "a dopant's or impurity's charge states, levels and formation energy", "of": {"defect": "interstitial B"}, "series": ["Guests between the atoms in GaAl3P4 (P-43m)", "B between the atoms in different crystals"], "results": {"r²SCAN": {"method": {"name": "r²SCAN supercell at one k-point, searched from several starting structures in PBEsol, with more supplied afterwards, corrected for its size, and set against HSE06's band edges, with the energies of the states that are stable or nearly so from a larger supercell of 96 atoms", "program": "VASP 6.6.1 for the supercells and the alignment of the band edges, and our DFT code for the host's permittivities, gap in HSE06 and competing phases, with our own scripts for the search, the relaxations and the size correction", "known_error": "As it's run here, against 10 measured levels of interstitials (all in Si or Ge), this method was 0.08 eV off on average, or 7% of the gap (18% at worst), where guessing mid-gap is 27% off. Any that it didn't find in the gap (2) count as at its edge. That passed our mark. The tests of the method as it's run here weren't blind: the calculation, and our rules for which values count, were refined after results on those cases had been seen, though nothing was fitted to them. Formation energies were checked only for 8 interstitial 3d metals in Si, and were 0.43 eV (16%) from measured ones on average, and mostly too low.", "formation_energies": "They are VASP's, all raised by 0.02 eV, which is our DFT code's difference from it on single points at a charge of +1, each with its own elements. That is because VASP's PAW files here are lighter."}, "values": {"host_band_gap_in_HSE06_eV": 2.31, "stable_charges": [3, 1, 0, -1], "transition_levels": [{"charges": "+3/+1", "above_valence_band_eV": 0.56, "below_conduction_band_eV": 1.75}, {"charges": "+1/0", "below_conduction_band_eV": 0.61}, {"charges": "0/-1", "above_valence_band_eV": 1.91, "below_conduction_band_eV": 0.4}], "formation_energy_with_fermi_level_at_valence_band_top_eV": {"+3": 1.63, "+2": 2.51, "+1": 2.75, "0": 4.44, "-1": 6.35, "-2": 9.17, "-3": 11.95}, "formation_energy_with_fermi_level_in_mid_gap_eV": 3.9, "growth_for_these_energies": {"favours_the_defect": "most", "chemical_potentials_from_elements_at_0_K_eV": {"B": -0.2}, "in_equilibrium_with": ["elemental Ga", "solid B₆P from the Materials Project", "solid GaP from the Materials Project"]}, "unpaired_electrons": {"+3": 0, "+1": 0, "0": 1, "-1": 0}}, "bader_charges": {"method": "Bader's partition of r²SCAN's density in our DFT code, on VASP's structures and spins, in units of e. They are usually much smaller than formal charges.", "by_the_cell's_charge": {"+3": {"guest": 0.54, "nearest_neighbours": [{"element": "P", "count": 4, "mean_charge": -1.53, "in_the_perfect_crystal": -1.89}]}, "+1": {"guest": 0.13, "nearest_neighbours": [{"element": "Ga", "count": 1, "mean_charge": 0.77, "in_the_perfect_crystal": 0.93}, {"element": "P", "count": 2, "mean_charge": -1.65, "in_the_perfect_crystal": -1.89}]}, "0": {"guest": 0.21, "nearest_neighbours": [{"element": "Ga", "count": 1, "mean_charge": 0.74, "in_the_perfect_crystal": 0.93}, {"element": "P", "count": 2, "mean_charge": -1.89, "in_the_perfect_crystal": -1.89}]}, "−1": {"guest": -0.62, "nearest_neighbours": [{"element": "Ga", "count": 1, "mean_charge": 0.78, "in_the_perfect_crystal": 0.93}, {"element": "Al", "count": 1, "mean_charge": 2.21, "in_the_perfect_crystal": 2.21}, {"element": "P", "count": 1, "mean_charge": -1.6, "in_the_perfect_crystal": -1.89}]}}}, "second_code": {"method": "Our DFT code repeated the stable states in r²SCAN as single points on VASP's structures and spins, with its own PAW files and its own energies of the elements. It then searched each for a lower electronic state, with the spin free and the atoms held. The structures, the band edges, any change in a larger supercell and any hydrogen-like estimate are taken from the first calculation, so those aren't checked.", "levels_above_valence_band": {"(+3/+1)": {"VASP_eV": 0.56, "dft_eV": 0.58, "difference_as_percent_of_the_gap": 0.8}, "(+1/0)": {"dft_eV": 1.69, "difference_as_percent_of_the_gap": -0.2}, "(0/−1)": {"VASP_eV": 1.91, "dft_eV": 1.91, "difference_as_percent_of_the_gap": -0.1}}, "formation_energy_from_the_elements_in_mid_gap": {"VASP_eV": 3.67, "dft_eV": 3.69, "difference_as_percent": 0.6}, "search_by_charge": {"+3": "It found no state more than 0.05 eV lower.", "+1": "It found no state more than 0.05 eV lower.", "0": "It found no state more than 0.05 eV lower.", "−1": "It found no state more than 0.05 eV lower."}}, "g0w0": {"method": "Our DFT code ran G₀W₀ from r²SCAN, without spin–orbit coupling, on the host's own cell, with a k-mesh of 3×3×3, and on the defect's closed shells, with the supercell's 48 sites and one k-point. A closed shell's quasiparticle gives the level with the atoms held, and our own code corrects that for the cell's size, taking its charge as a point. VASP's energy of the relaxation that follows is added where an electron leaves, and subtracted where one arrives. A level that takes several electrons at once is the mean of its steps. These levels weren't converged in the cell's size or checked against measurements, and a d or f level can depend strongly on the functional from which G₀W₀ starts.", "host's_gap_eV": 2.62, "levels": {"(+3/+1)": {"r²SCAN's_level_as_percent_of_HSE06's_gap": 24, "G₀W₀'s_level_above_its_valence_band_eV": 0.6, "as_percent_of_its_gap": 23, "steps": [{"from_charge": 3, "to_charge": 2, "G₀W₀'s_level_with_the_atoms_held_eV": 1.35, "r²SCAN's_relaxation_energy_in_the_first_supercell_eV": 0.16, "change_in_a_larger_supercell_eV": -0.22, "doubt": "The guest has a host atom's site at a charge of +3 but not at +2, so this relaxation energy includes that rearrangement."}, {"from_charge": 1, "to_charge": 2, "G₀W₀'s_level_with_the_atoms_held_eV": 0.06, "r²SCAN's_relaxation_energy_in_the_first_supercell_eV": 0.22, "doubt": "Relaxed from its copy nearest the initial structure, the final state lies 0.07 eV higher in this supercell, so the relaxation energy is unsure by at least that difference.", "change_in_a_larger_supercell_eV": -0.04}]}, "(+1/0)": {"r²SCAN's_level_as_percent_of_HSE06's_gap": 74, "G₀W₀'s_level_above_its_valence_band_eV": 1.94, "as_percent_of_its_gap": 74, "steps": [{"from_charge": 1, "to_charge": 0, "G₀W₀'s_level_with_the_atoms_held_eV": 2.08, "r²SCAN's_relaxation_energy_in_the_first_supercell_eV": 0.13, "further_fall_to_the_orientation_as_found_eV": 0.06, "note": "That relaxation is to the final state as relaxed again from its copy nearest the initial structure. The further fall is probably an artefact of this supercell and its k-point. It enters the level as a relaxation does, since the larger supercell's change counts from the orientation as found.", "change_in_a_larger_supercell_eV": 0.05}]}, "(0/−1)": {"r²SCAN's_level_as_percent_of_HSE06's_gap": 83, "G₀W₀'s_level_above_its_valence_band_eV": 2.09, "as_percent_of_its_gap": 80, "steps": [{"from_charge": -1, "to_charge": 0, "G₀W₀'s_level_with_the_atoms_held_eV": 1.86, "r²SCAN's_relaxation_energy_in_the_first_supercell_eV": 0.3, "change_in_a_larger_supercell_eV": -0.07}]}}}}, "HSE06": {"method": {"name": "HSE06 supercell at one k-point, with the atoms relaxed from where r²SCAN left them after a search in PBEsol, and from the structures that were supplied afterwards, and corrected for its size, with r²SCAN's changes of energy in a larger supercell of 96 atoms", "program": "Our DFT code, after the semilocal runs in VASP 6.6.1, with our own scripts for the search, the relaxations and the size correction", "known_error": "As it's run here, against 9 measured levels of interstitials (all in Si or Ge), this method was 0.13 eV off on average, or 12% of the gap (28% at worst), where guessing mid-gap is 26% off. Any that it didn't find in the gap (2) count as at its edge. That missed our pass mark, since it lacked over a fifth of the levels. It gave no value for 1 more. The tests of the method as it's run here weren't blind: the calculation, and our rules for which values count, were refined after results on those cases had been seen, though nothing was fitted to them."}, "values": {"host_band_gap_eV": 2.31, "stable_charges": [3, 1, 0, -1], "transition_levels": [{"charges": "+3/+1", "above_valence_band_eV": 0.6}, {"charges": "+1/0", "above_valence_band_eV": 1.73, "below_conduction_band_eV": 0.58}, {"charges": "0/-1", "above_valence_band_eV": 1.86, "below_conduction_band_eV": 0.45}]}}, "DD-RSH-CAM": {"method": {"name": "DD-RSH-CAM supercell at one k-point, with the atoms relaxed from where r²SCAN left them after a search in PBEsol, and from the structures that were supplied afterwards, and corrected for its size, with r²SCAN's changes of energy in a larger supercell of 96 atoms", "program": "Our DFT code, after the semilocal runs in VASP 6.6.1, with our own scripts for the search, the relaxations and the size correction", "known_error": "As it's run here, against 9 measured levels of interstitials (all in Si or Ge), this method was 0.23 eV off on average, or 20% of the gap (54% at worst), and mostly too high, where guessing mid-gap is 26% off. Any that it didn't find in the gap (2) count as at its edge. That missed our pass mark, since it lacked over a fifth of the levels. It gave no value for 1 more. The tests of the method as it's run here weren't blind: the calculation, and our rules for which values count, were refined after results on those cases had been seen, though nothing was fitted to them."}, "values": {"host_band_gap_eV": 2.46, "stable_charges": [3, 1, 0, -1], "transition_levels": [{"charges": "+3/+1", "above_valence_band_eV": 0.77, "below_conduction_band_eV": 1.69}, {"charges": "+1/0", "above_valence_band_eV": 1.84, "below_conduction_band_eV": 0.62}, {"charges": "0/-1", "above_valence_band_eV": 1.93, "below_conduction_band_eV": 0.53}]}}}, "formation_energy_from_the_elements_in_mid_gap": {"about": "The guest comes from its element at 0 K, and any atom that it replaces returns to its own, so no compound limits their chemical potentials. The Fermi level is in the middle of HSE06's gap, and each method has its own lowest charge there. The elements have r²SCAN's structures and magnetic orders in each method, but for weak moments and moves worth under 0.05 eV, and any change that r²SCAN found in a larger supercell is added in each. Unless it's noted otherwise, the r²SCAN and rev-vdW-DF2 values are VASP's, shifted by our DFT code's difference from it on single points in r²SCAN. The HSE06 value comes from the same code and supercells as its levels, with no dispersion forces. The rev-vdW-DF2 value comes from single points in VASP on r²SCAN's structures and spins, at each charge within 0.5 eV of the lowest in r²SCAN. HSE06's and rev-vdW-DF2's formation energies haven't been checked against measurements.", "r²SCAN": {"program": "VASP, shifted towards our DFT code", "charge": 1, "energy_eV": 3.69}, "HSE06": {"program": "our DFT code", "charge": 1, "energy_eV": 3.78, "by_charge_with_fermi_level_at_valence_band_top_eV": {"+3": 1.41, "+1": 2.62, "0": 4.35, "−1": 6.21}}, "rev-vdW-DF2": {"program": "VASP, shifted towards our DFT code", "charge": 1, "energy_eV": 3.62}, "agreement": {"on_the_sign": "they agree", "spread_eV": 0.16, "spread_as_percent_of_the_mean_size": 4}}, "explaining_quantities": {"about": "These are for the first supercell, and the charges that came out stable, except those whose energy is only an estimate. Each functional relaxes from the last one's structure, and stops once it's predicted to gain under 8 meV more (16 in r²SCAN, after its first step), so distances may be a few hundredths of an Å off its own minimum, or still the last one's. One k-point can split bonds that should be equal, by as much as 6% for a soft centre in a narrow gap, and so a splitting of that size doesn't show a real distortion. A guest's move off its site may be false too. Orbitals are Kohn–Sham ones at the supercell's one k-point, which misses the band edges, and count from that functional's own valence-band top with no correction for the cell's charge, so they aren't transition levels. The nearest atoms needn't all be bonded.", "host_band_edges_on_r²SCAN's_structure_with_the_mean_potentials_aligned": {"r²SCAN": {"valence_band_top_eV": 0.0, "conduction_band_bottom_eV": 1.94}, "HSE06": {"valence_band_top_eV": -0.29, "conduction_band_bottom_eV": 2.02}}, "host_static_permittivity_in_r²SCAN_principal_values": [10.0, 10.0, 10.0], "r²SCAN": {"moments_and_shares": "within VASP's atomic spheres", "by_charge": {"+3": {"nearest_atoms_Å": {"P": [2.04, 2.04, 2.12, 2.13]}, "largest_move_of_a_host_atom_Å": 2.76, "the_cell's_moment_μB": 0, "highest_filled_orbital": {"eV": -0.57, "percent_on_the_guest": 0}, "lowest_empty_orbital": {"eV": 1.58, "percent_on_the_guest": 4}}, "+1": {"nearest_atoms_Å": {"P": [1.89, 1.89], "Ga": [1.96], "Al": [3.29]}, "largest_move_of_a_host_atom_Å": 0.89, "the_cell's_moment_μB": 0, "highest_filled_orbital": {"eV": 0.36, "percent_on_the_guest": 25}, "lowest_empty_orbital": {"eV": 1.72, "percent_on_the_guest": 47}}, "0": {"nearest_atoms_Å": {"P": [1.89, 1.9], "Ga": [1.95], "Al": [3.14]}, "largest_move_of_a_host_atom_Å": 0.84, "the_cell's_moment_μB": 1, "moment_on_the_guest_μB": 0.26, "highest_filled_orbital": {"eV": 1.44, "percent_on_the_guest": 50}, "lowest_empty_orbital": {"eV": 2.13, "percent_on_the_guest": 9}}, "-1": {"nearest_atoms_Å": {"P": [1.83], "Ga": [2.0], "Al": [2.09, 3.06]}, "largest_move_of_a_host_atom_Å": 1.08, "the_cell's_moment_μB": 0, "highest_filled_orbital": {"eV": 1.33, "percent_on_the_guest": 21}, "lowest_empty_orbital": {"eV": 2.26, "percent_on_the_guest": 18}}}}, "HSE06": {"moments_and_shares": "Hirshfeld's and Voronoi's, in our DFT code", "by_charge": {"+3": {"nearest_atoms_Å": {"P": [2.04, 2.04, 2.12, 2.12]}, "largest_move_of_a_host_atom_Å": 2.76, "the_cell's_moment_μB": 0, "highest_filled_orbital": {"eV": -0.61, "percent_on_the_guest": 0}, "lowest_empty_orbital": {"eV": 2.0, "percent_on_the_guest": 2}}, "+1": {"nearest_atoms_Å": {"P": [1.89, 1.89], "Ga": [1.96], "Al": [3.29]}, "largest_move_of_a_host_atom_Å": 0.89, "the_cell's_moment_μB": 0, "highest_filled_orbital": {"eV": 0.29, "percent_on_the_guest": 21}, "lowest_empty_orbital": {"eV": 2.16, "percent_on_the_guest": 31}}, "0": {"nearest_atoms_Å": {"P": [1.89, 1.9], "Ga": [1.94], "Al": [3.15]}, "largest_move_of_a_host_atom_Å": 0.83, "the_cell's_moment_μB": 1, "moment_on_the_guest_μB": 0.35, "highest_filled_orbital": {"eV": 1.57, "percent_on_the_guest": 37}, "lowest_empty_orbital": {"eV": 2.53, "percent_on_the_guest": 7}}, "-1": {"nearest_atoms_Å": {"P": [1.83], "Ga": [2.01], "Al": [2.08, 3.05]}, "largest_move_of_a_host_atom_Å": 1.09, "the_cell's_moment_μB": 0, "highest_filled_orbital": {"eV": 1.3, "percent_on_the_guest": 18}, "lowest_empty_orbital": {"eV": 2.67, "percent_on_the_guest": 7}}}}, "DD-RSH-CAM": {"moments_and_shares": "Hirshfeld's and Voronoi's, in our DFT code", "by_charge": {"+3": {"nearest_atoms_Å": {"P": [2.03, 2.03, 2.11, 2.12]}, "largest_move_of_a_host_atom_Å": 2.76, "the_cell's_moment_μB": 0, "highest_filled_orbital": {"eV": -0.6, "percent_on_the_guest": 0}, "lowest_empty_orbital": {"eV": 2.19, "percent_on_the_guest": 2}}, "+1": {"nearest_atoms_Å": {"P": [1.89, 1.9], "Ga": [1.96], "Al": [3.29]}, "largest_move_of_a_host_atom_Å": 0.9, "the_cell's_moment_μB": 0, "highest_filled_orbital": {"eV": 0.33, "percent_on_the_guest": 21}, "lowest_empty_orbital": {"eV": 2.36, "percent_on_the_guest": 29}}, "0": {"nearest_atoms_Å": {"P": [1.9, 1.91], "Ga": [1.95], "Al": [3.15]}, "largest_move_of_a_host_atom_Å": 0.84, "the_cell's_moment_μB": 1, "moment_on_the_guest_μB": 0.34, "highest_filled_orbital": {"eV": 1.59, "percent_on_the_guest": 36}, "lowest_empty_orbital": {"eV": 2.7, "percent_on_the_guest": 7}}, "-1": {"nearest_atoms_Å": {"P": [1.84], "Ga": [2.02], "Al": [2.08, 3.04]}, "largest_move_of_a_host_atom_Å": 1.11, "the_cell's_moment_μB": 0, "highest_filled_orbital": {"eV": 1.32, "percent_on_the_guest": 18}, "lowest_empty_orbital": {"eV": 2.85, "percent_on_the_guest": 6}}}}}, "structure": {"host": {"relaxed_in": "r²SCAN", "relaxed_by": "our DFT code", "cell": {"a": 5.473}, "sites": [["Ga", "1a", 0, 0, 0], ["Al", "3c", 0, 0.5, 0.5], ["P", "4e", 0.2502, 0.2502, 0.2502]], "starting_structure": "an ordered model of a disordered alloy, made by putting other elements into a structure from the Materials Project or the Crystallography Open Database and relaxing it with the learned potential PET-OMat"}, "defect_in_r²SCAN": {"supercell_vectors_Å": [[-5.473, -5.473, 5.473], [-5.473, 5.473, 5.473], [-5.473, 0.0, -10.945]], "the_16_nearest_atoms_from_the_guest_by_charge_Å": {"+3": [["P", -1.2, 1.13, -1.2], ["P", 1.2, 1.14, 1.2], ["P", -1.23, -1.23, 1.22], ["P", 1.23, -1.23, -1.23], ["Al", 0.0, -2.82, -0.01], ["Al", -2.67, 2.6, -0.01], ["Al", 2.67, 2.6, 0.0], ["Al", 0.01, 2.6, 2.68], ["Al", -0.01, 2.6, -2.68], ["Ga", 2.68, -0.06, 2.67], ["Ga", -2.68, -0.06, -2.68], ["Al", 0.01, -2.72, 2.82], ["Al", -0.01, -2.72, -2.83], ["Al", 2.84, -2.72, 0.01], ["Al", -2.84, -2.73, -0.02], ["Ga", -2.79, 0.02, 2.8]], "+1": [["P", 0.52, -1.31, -1.26], ["P", 0.56, 1.28, 1.27], ["Ga", -1.96, 0.02, 0.0], ["Al", 1.79, 0.03, -2.75], ["Al", 1.83, -0.04, 2.76], ["Al", 1.82, 2.78, -0.07], ["Al", 1.84, -2.79, 0.01], ["P", -2.7, -1.5, 1.51], ["P", -2.77, 1.52, -1.48], ["P", 3.14, -1.39, 1.35], ["P", 3.15, 1.39, -1.42], ["Al", -1.01, 2.64, 2.62], ["Al", -1.1, -2.64, -2.6], ["Al", -0.98, -2.7, 2.69], ["Al", -1.11, 2.72, -2.69], ["P", 0.23, 1.29, -4.01]], "0": [["P", -1.13, 1.41, -0.56], ["P", 1.4, -1.2, -0.47], ["Ga", 0.15, 0.06, 1.94], ["Al", -2.59, 0.08, -1.78], ["Al", 0.18, -2.71, -1.77], ["Al", 2.92, 0.09, -1.7], ["Al", 0.21, 2.88, -1.78], ["P", -1.34, -1.44, 2.8], ["P", -1.18, -1.3, -3.08], ["P", 1.61, 1.58, 2.81], ["Al", -2.49, -2.58, 1.04], ["P", 1.62, 1.49, -3.08], ["Al", -2.46, 2.71, 1.01], ["Al", 2.72, -2.52, 1.12], ["P", -3.9, -1.25, -0.33], ["Al", 2.84, 2.79, 1.15]], "-1": [["P", 0.64, 0.38, 1.67], ["Ga", -1.26, -1.4, -0.68], ["Al", 1.38, 1.37, -0.74], ["Al", -1.28, 1.44, 2.38], ["Al", 1.56, -1.53, 2.49], ["P", -2.68, -0.04, -2.01], ["P", 0.12, -2.82, -1.98], ["P", 2.88, -0.03, -1.93], ["P", 0.1, 2.84, -2.05], ["Al", -1.26, 1.35, -3.29], ["P", -2.57, 2.68, 0.8], ["P", -2.61, -2.74, 0.79], ["Al", 1.53, -1.42, -3.27], ["P", 2.77, 2.68, 0.78], ["P", 2.8, -2.74, 0.87], ["Al", -3.96, 1.33, -0.59]]}}}, "notes": {"on all the methods": ["Charges from +3 to −3 were calculated, in a supercell of 48 atoms whose images lie 9.5 Å apart. There, at one mean-value k-point, away from Γ, VASP relaxed 253 defect structures with PBEsol, and then, with r²SCAN, the best at each charge that the defect held. A relaxation stops, often at its first step in the second functional, once it is predicted to gain under 4 meV more in the first or 8 meV in the second (16 after its first step), and that gain is counted. One that runs out of steps may have up to 50 meV left. The size correction (after Kumagai and Oba) uses a static permittivity of 10.0. Of the structures in PBEsol, 144 began from random places, at charges of +3, +2, +1, 0, −1 and −2, and three of these came to no usable end. An earlier best structure at each such charge was also relaxed further in PBEsol, towards a tolerance of 0.2 meV. Where PBEsol left other forms near the best there, the lowest few were relaxed in r²SCAN too. Last, six in PBEsol began from the best structure of a nearby charge. That stage, with its finds carried to nearby charges, lowered the first supercell's own state by 0.24 eV at +1, 0.40 eV at 0 and 0.26 eV at −1. Since the first supercell's size can decide between close structures, four more of them, at charges of +1, 0 and −1, were relaxed in r²SCAN in a larger one too. So were three that came of relaxing a winner's structure at a nearby charge in the first supercell, at charges of +1, −2 and −3. For the charge −1 such a structure lies 0.10 eV (4% of HSE06's gap) below the earlier choice there, and about level with it in the first supercell. It takes that one's place in both cells. Unless it was supplied later, a structure that was replaced didn't go on to the hybrids, in which it could be the lower. After all that, one more structure was supplied, since other runs of ours suggested a lower state or a further stable charge. At +3 there was one that we had reached by relaxations, at this charge or others, from a starting structure with the guest in a host atom's place and that atom beside it. That one was relaxed in r²SCAN in the first supercell and, if it was sound there, in the larger one, which decides. That lowered r²SCAN's own state by 0.32 eV at +3. Each form that we had reached so was also tried in PBEsol at any nearby charge where it seemed promising, and only the best were supplied.", "But for what was supplied, only its likeliest places and some random ones were calculated, so a lower one may have been missed.", "A guest that takes a host atom's site, and leaves that atom between the others, can count as this defect too, but the search often misses such forms. The values aren't compared with those of the two as separate defects, which may cost less.", "At a charge of +3 it has in effect taken one Al's site in the first supercell, so the atom without a site is the host's.", "Only the nearest neighbours are listed, so longer bonds may be left out.", "Every value leaves out spin–orbit coupling, which in r²SCAN narrows the host's gap by 0.02 eV (1%).", "The host was relaxed with its symmetry kept. On a coarser k-mesh that both codes took, VASP's gap with the supercell's PAW files differs from our DFT code's in HSE06 by +0.003 eV (+0.1%), and in DD-RSH-CAM by +0.009 eV (+0.4%).", "DD-RSH-CAM's share of exact exchange comes from the electronic permittivity in r²SCAN, and wasn't made self-consistent. Fitted to the screening in the random-phase approximation on r²SCAN's bands, its inverse range is 1.24 Å⁻¹.", "The search can still miss a lower structure. In 91 settled defects of a random sample, twelve further random starting structures at each charge that they held lowered the least energy at some Fermi level by over 0.1 eV in 11, in r²SCAN's first supercell. The median of those falls was 0.4 eV (17% of the gap), and the largest 1.9 eV. Counting unstable charges too, 27 of 424 states fell by over 0.1 eV. This record's search had one more round than was tested there, and how often that still misses a structure wasn't measured.", "At a charge of +1, 0 and −1, the search's last stage replaced its earlier state, for a gain of under 0.5 eV. That earlier state could still be the lower in a larger supercell or a hybrid.", "To scale any error here, 0.1 eV is 4.3% of this crystal's gap in HSE06. The tests and other runs of ours that the methods' notes cite mostly used earlier builds of the programs."], "on r²SCAN": ["Aligned by the mean electrostatic potential, HSE06's valence-band top lies 0.29 eV below r²SCAN's, and its conduction-band bottom 0.08 eV above r²SCAN's, whose gap is 1.94 eV with the supercell's settings. Unless it is said below, a deep level stays put while those edges move, so its depth changes by that edge's shift.", "With r²SCAN, VASP also relaxed the states that are stable or nearly so in a larger supercell, of 96 atoms whose images lie 13.4 Å apart, and corrected them likewise. That changed their energies by +0.20 eV at +3, −0.02 eV at +2, −0.06 eV at +1, −0.02 eV at 0 and −0.08 eV at −1. The results include those changes, while the structures are the first cell's. Any other charge takes the change of the nearest one that was repeated, or of that one's earlier structure where the larger cell chose another. Counting from the valence-band top, and with the structures that the larger cell chose, the first cell alone gave (+3/+1) at 0.69 eV; (+1/0) at 1.65 eV; (0/−1) at 1.98 eV. A still larger cell might move (+3/+1) by up to as much again, either way.", "The level (+3/+1) takes more than one electron at once (negative U), and there the charge +2 lies 0.33 eV higher.", "At a charge of +3, it has 4 P at 2.04 to 2.13 Å, and one Al atom has moved 2.8 Å away from it. At a charge of +1, it has 2 P at 1.89 Å and 1 Ga at 1.96 Å, and one Ga atom has moved 0.9 Å away from it. At a charge of 0, with one unpaired electron and 62% of the atoms' spin on one B, it has 2 P at 1.89 Å and 1 Ga at 1.95 Å, and one Ga atom has moved 0.8 Å away from it. At a charge of −1, it has 1 P at 1.83 Å, 1 Ga at 2.00 Å and 1 Al at 2.09 Å, and one P atom has moved 1.1 Å away from it.", "These energies put the crystal 3 meV per atom above its competing phases of other formulas, which is within the functional's error, so it is taken as level with them, which narrows the chemical potentials' range or fixes them. From its element at 0 K, whatever else that would form, it costs 0.20 eV less.", "At a charge of +3 the defect can capture an electron from the conduction-band bottom, which frees 1.42 eV. Its luminescence isn't settled, since its relaxation energy depends too much on the supercell. The atoms then rearrange, by 16.5 amu^½ Å in mass-weighted distance. An atom moves by 1.5 Å or more, even to the nearest copy of the final structure. Any error in HSE06's gap passes into these energies. So this capture's relaxation may include a step from one well to another, which one pair of parabolas doesn't describe, and no phonon energy, Huang–Rhys factor, barrier or width is given. This capture is at the level (+3/+2), 0.89 eV above the valence-band top and 1.42 eV below the conduction-band bottom. That isn't among the levels above, since the state at a charge of +2 misses being stable by 0.33 eV where it comes nearest. In that state, with one unpaired electron and 43% of the atoms' spin on one B, it has 3 P at 2.03 Å. The guest has a host atom's site at a charge of +3 but not at +2, so the zero-phonon line and any relaxation energy include that rearrangement, which a capture may not bring about.", "The size correction reaches 1.5 eV in the first supercell, so the energy at a charge of +3 is less sure. The charge 0 is stable by only 0.11 eV, which is within this method's error, so it may not be stable at all.", "The chemical potentials rest on energies at 0 K in r²SCAN, by our DFT code, of the elements, the host and any competing phases, each relaxed within its symmetry and searched for lower magnetic states in small cells. Those phases were picked from lists of known and predicted crystals by earlier calculations and learned potentials' estimates, so one may have been missed. Unmeasured cells that seem to be only the host with a little of the guest weren't counted."], "on HSE06": ["Our DFT code then relaxed the perfect cell and nine of the defect's structures in HSE06, on the same lattice. The perfect cell's atoms hardly moved. The valence-band top and the gap of 2.31 eV are HSE06's by our DFT code for the crystal's own cell, whose atoms were relaxed likewise, but on a k-mesh and with its symmetry kept. That hardly changed the gap.", "At each structure's end our DFT code searched for a lower electronic state, with the net spin free. The atoms were held in that search, so it can miss a state that is lower only once they have moved. For the states that count it found none more than 0.03 eV lower.", "Last, this hybrid relaxed the defect straight from each supplied structure. At +3 that gave the state that counts, whose gain on relaxing is from there.", "With r²SCAN, VASP also relaxed the states that are stable or nearly so in a larger supercell, of 96 atoms whose images lie 13.4 Å apart, and corrected them likewise. That changed their energies by +0.20 eV at +3, −0.02 eV at +2, −0.06 eV at +1, −0.02 eV at 0 and −0.08 eV at −1. HSE06 wasn't run in that cell, and its energies at those charges are given the same changes. A still larger cell might move a level by up to as much again, either way. Any other charge takes the change of the nearest one that was repeated, or of that one's earlier structure where the larger cell chose another.", "As the Fermi level rises through the gap, the defect's charge goes from +3 to +1, then 0, then −1. (+3/+1) lies 0.60 eV above the valence-band top and 1.70 eV below the conduction-band bottom. It takes more than one electron at once (negative U), and there the charge +2 lies 0.42 eV higher. (+1/0) lies 1.73 eV above the valence-band top and 0.58 eV below the conduction-band bottom. (0/−1) lies 1.86 eV above the valence-band top and 0.45 eV below the conduction-band bottom.", "Counting from the valence-band top, the study from r²SCAN's energies, in the same gap, has (+3/+1) at 0.56 eV; (+1/0) at 1.69 eV; (0/−1) at 1.91 eV.", "At a charge of +3, it has 4 P at 2.04 to 2.12 Å, and one Al atom has moved 2.8 Å away from it. At a charge of +1, it has 2 P at 1.89 Å and 1 Ga at 1.96 Å, and one Ga atom has moved 0.9 Å away from it. At a charge of 0, with one unpaired electron and 35% of the atoms' spin on one B, it has 2 P at 1.90 Å and 1 Ga at 1.94 Å, and one Ga atom has moved 0.8 Å away from it. At a charge of −1, it has 1 P at 1.83 Å, 1 Ga at 2.01 Å and 1 Al at 2.08 Å, and one P atom has moved 1.1 Å away from it.", "The defect's own relaxation in HSE06 gained 0.01 eV at +3, 0.01 eV at +2, 0.00 eV at +1, 0.01 eV at 0, 0.01 eV at −1, 0.02 eV at −2 and 0.02 eV at −3.", "The following capture's numbers are only for information, and aren't settled, since one of its two states isn't counted as stable. At a charge of +3 the defect can capture an electron from the conduction-band bottom, which frees 1.28 eV. Its luminescence isn't settled, since its relaxation energy depends too much on the supercell, so these numbers are only for information. The atoms then rearrange, by 16.6 amu^½ Å in mass-weighted distance, and give 0.21 eV to phonons, so the emission peaks at 1.07 eV. That relaxation includes its change of +0.18 eV from the first supercell to the larger one in r²SCAN, since that cell changed the two charges' energies unequally. An atom moves by 1.5 Å or more, even to the nearest copy of the final structure. They relax too little within the cell for the phonons' energy to be told from noise, but by a classical estimate the band is 0.25 eV wide at half its height at 300 K. As it came, that energy is 33 meV, for a Huang–Rhys factor of 6.3, which is only for information. The two states' parabolas cross 1.4 eV up, which is the classical barrier to capture without light. Any error in HSE06's gap passes into these energies. This capture is at the level (+3/+2), 1.03 eV above the valence-band top and 1.28 eV below the conduction-band bottom. That isn't among the levels above, since the state at a charge of +2 misses being stable by 0.42 eV where it comes nearest. In that state, with one unpaired electron, it has 3 P at 2.03 Å. The guest has a host atom's site at a charge of +3 but not at +2, so the zero-phonon line and any relaxation energy include that rearrangement, which a capture may not bring about.", "The charge 0 is stable by only 0.07 eV, which is within this method's error, so it may not be stable at all."], "on DD-RSH-CAM": ["Our DFT code then relaxed the perfect cell and nine of the defect's structures in DD-RSH-CAM, on the same lattice. The perfect cell's atoms moved by up to 0.01 Å, which gained 0.01 eV, and the defect's structures were given the same moves beforehand. The valence-band top and the gap of 2.46 eV are DD-RSH-CAM's by our DFT code for the crystal's own cell, whose atoms were relaxed likewise, but on a k-mesh and with its symmetry kept. That widened the gap by 0.01 eV. DD-RSH-CAM's share of exact exchange falls from 100% at short range to 13% at long range, which is the inverse of the crystal's electronic permittivity, and is half way between at 0.4 Å.", "At each structure's end our DFT code searched for a lower electronic state, with the net spin free. The atoms were held in that search, so it can miss a state that is lower only once they have moved. For the states that count it found none more than 0.03 eV lower.", "Last, this hybrid relaxed the defect straight from each supplied structure. At +3 that gave the state that counts, whose gain on relaxing is from there.", "With r²SCAN, VASP also relaxed the states that are stable or nearly so in a larger supercell, of 96 atoms whose images lie 13.4 Å apart, and corrected them likewise. That changed their energies by +0.20 eV at +3, −0.02 eV at +2, −0.06 eV at +1, −0.02 eV at 0 and −0.08 eV at −1. DD-RSH-CAM wasn't run in that cell, and its energies at those charges are given the same changes. A still larger cell might move a level by up to as much again, either way. Any other charge takes the change of the nearest one that was repeated, or of that one's earlier structure where the larger cell chose another.", "As the Fermi level rises through the gap, the defect's charge goes from +3 to +1, then 0, then −1. (+3/+1) lies 0.77 eV above the valence-band top and 1.69 eV below the conduction-band bottom. It takes more than one electron at once (negative U), and there the charge +2 lies 0.37 eV higher. (+1/0) lies 1.84 eV above the valence-band top and 0.62 eV below the conduction-band bottom. (0/−1) lies 1.93 eV above the valence-band top and 0.53 eV below the conduction-band bottom.", "Counting from the valence-band top, the study from r²SCAN's energies, in HSE06's gap of 2.3 eV, has (+3/+1) at 0.56 eV; (+1/0) at 1.69 eV; (0/−1) at 1.91 eV. That puts (+3/+1) 1.75 eV, (+1/0) 0.61 eV and (0/−1) 0.40 eV below HSE06's conduction-band bottom.", "At a charge of +3, it has 4 P at 2.03 to 2.12 Å, and one Al atom has moved 2.8 Å away from it. At a charge of +1, it has 2 P at 1.90 Å and 1 Ga at 1.96 Å, and one Ga atom has moved 0.9 Å away from it. At a charge of 0, with one unpaired electron and 34% of the atoms' spin on one B, it has 2 P at 1.90 Å and 1 Ga at 1.95 Å, and one Ga atom has moved 0.8 Å away from it. At a charge of −1, it has 1 P at 1.84 Å, 1 Ga at 2.02 Å and 1 Al at 2.08 Å, and one P atom has moved 1.1 Å away from it.", "At a charge of −3 it can rearrange, but the best such structure that was found misses being stable by 0.77 eV where it comes nearest: it has 2 P at 1.96 Å, 1 Ga at 2.10 Å and 1 Al at 2.16 Å, and one Al atom has moved 1.2 Å towards it.", "The defect's own relaxation in DD-RSH-CAM gained 0.01 eV at +3, 0.01 eV at +2, 0.01 eV at +1, 0.01 eV at 0, 0.02 eV at −1, 0.02 eV at −2 and 0.02 eV at −3.", "The following capture's numbers are only for information, and aren't settled, since one of its two states isn't counted as stable. At a charge of +3 the defect can capture an electron from the conduction-band bottom, which frees 1.32 eV. Its luminescence isn't settled, since its relaxation energy depends too much on the supercell, so these numbers are only for information. The atoms then rearrange, by 16.5 amu^½ Å in mass-weighted distance, and give 0.19 eV to phonons, so the emission peaks at 1.13 eV. That relaxation includes its change of +0.18 eV from the first supercell to the larger one in r²SCAN, since that cell changed the two charges' energies unequally. An atom moves by 1.5 Å or more, even to the nearest copy of the final structure. They relax too little within the cell for the phonons' energy to be told from noise, but by a classical estimate the band is 0.23 eV wide at half its height at 300 K. As it came, that energy is 40 meV, for a Huang–Rhys factor of 4.7, which is only for information. The two states' parabolas cross 1.7 eV up, which is the classical barrier to capture without light. Any error in DD-RSH-CAM's gap passes into these energies. This capture is at the level (+3/+2), 1.14 eV above the valence-band top and 1.32 eV below the conduction-band bottom. That isn't among the levels above, since the state at a charge of +2 misses being stable by 0.37 eV where it comes nearest. In that state, with one unpaired electron, it has 3 P at 2.02 Å. The guest has a host atom's site at a charge of +3 but not at +2, so the zero-phonon line and any relaxation energy include that rearrangement, which a capture may not bring about.", "The charge 0 is stable by only 0.04 eV, which is within this method's error, so it may not be stable at all."]}, "run_times": ["HSE06 single point, with a search for lower states, in our DFT code (48 atoms): 61 s on 8 vCPUs (AMD EPYC).", "HSE06 relaxation, with a search for lower states, in our DFT code, 9 runs (48 to 49 atoms): 26 to 523 s each on 8 vCPUs (AMD EPYC, Intel Xeon).", "HSE06 band edges of the host in our DFT code (8 atoms): 6 s on 16 vCPUs (AMD EPYC).", "HSE06 relaxation of the host's own cell in our DFT code (8 atoms): 13 s on 8 vCPUs (AMD EPYC).", "HSE06 band edges of the host in our DFT code (8 atoms): 11 s on 8 vCPUs (AMD EPYC).", "DD-RSH-CAM single point, with a search for lower states, in our DFT code (48 atoms): 70 s on 8 vCPUs (AMD EPYC).", "DD-RSH-CAM relaxation, with a search for lower states, in our DFT code, 9 runs (48 to 49 atoms): 40 to 553 s each on 8 vCPUs (AMD EPYC, Intel Xeon).", "DD-RSH-CAM band edges of the host in our DFT code (8 atoms): 5 s on 16 vCPUs (AMD EPYC).", "DD-RSH-CAM relaxation of the host's own cell in our DFT code (8 atoms): 17 s on 8 vCPUs (AMD EPYC).", "DD-RSH-CAM band edges of the host in our DFT code (8 atoms): 25 s on 8 vCPUs (Intel Xeon).", "HSE06 relaxation, with a search for lower states, in our DFT code, 2 runs (49 atoms): 12 to 16 s each on one H100.", "HSE06 single point, with a search for lower states, in our DFT code (49 atoms): 17 s on one H100.", "DD-RSH-CAM relaxation, with a search for lower states, in our DFT code, 2 runs (49 atoms): 22 to 25 s each on one H100.", "DD-RSH-CAM single point, with a search for lower states, in our DFT code (49 atoms): 24 s on one H100.", "HSE06 single point of a reference in our DFT code (12 atoms): 18 s on 8 vCPUs (AMD EPYC).", "r²SCAN single point, with a search for lower states, in our DFT code, 5 runs (48 to 49 atoms): 26 to 36 s each on 8 vCPUs (AMD EPYC, AMD EPYC 9755).", "r²SCAN single point of a reference in our DFT code (12 atoms): 5 s on 8 vCPUs (AMD EPYC).", "G₀W₀ of the host in our DFT code (8 atoms): 7 s on 16 vCPUs (AMD EPYC).", "G₀W₀ of a doped supercell in our DFT code, 3 runs (49 atoms): 49 to 84 s each on 16 vCPUs (AMD EPYC 9755, Intel Xeon)."]}